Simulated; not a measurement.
{"formula": "BaInSn4", "space_group": "Immm", "property": "Bader charges", "method": {"name": "r²SCAN, with Bader's analysis of the density", "program": "our DFT code", "known_error": "In our tests on over 100 crystals, our DFT code's and VASP's mean charges of an element differed by 0.01 e in the median, and by about 0.3 e at most, in perchlorates, where our DFT code's match a calculation with all the electrons."}, "notes": ["A Bader charge is not an oxidation state: in a salt it's usually smaller, and in an alloy it also counts how the atoms share the space.", "Our own script averages the atoms' charges, and gives any maximum of the density on a bond between two like atoms of a non-metal or metalloid to those atoms.", "Electrons between the atoms, as in an electride, count as an atom's unless the density has a maximum there.", "The values leave out spin–orbit coupling.", "The remaining notes are on the crystal's structure and ground state.", "r²SCAN puts grey tin, the reference for Sn, about 0.1 eV per atom too far below white tin, the metal (against the real difference in Mehl et al., arXiv:2010.07168). So a metal's formation energy can be about 0.1 eV too high for each Sn atom, as our fit to measured intermetallics also finds, with a wide scatter. That changes its energy above the hull only where elemental Sn is a competing phase."], "values": {"mean_charges_e": {"Ba": 1.23, "In": 0.11, "Sn": -0.33}, "mean_basin_volumes_Å3": {"Ba": 28.8, "In": 27.1, "Sn": 32.6}}, "structure": {"cell": {"a": 4.552, "b": 7.422, "c": 11.025}, "sites": [["Ba", "2a", 0, 0, 0], ["In", "2d", 0.5, 0, 0.5], ["Sn", "8l", 0, 0.1983, 0.3298]], "relaxed_in": "r²SCAN", "starting_structure": "a calculated one from the Alexandria database"}, "ground_state": {"method": "r²SCAN", "program": "our DFT code", "energy_above_hull_meV_per_atom": 45, "magnetic_order": "none"}, "run_times": {"this_property": ["Our DFT code, r²SCAN single point with Bader charges (6 atoms, 540 k-points): 18 s on 4 vCPUs (AMD EPYC)."]}}